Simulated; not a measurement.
{"material": "amorphous Ta₂O₅", "defect": "N in place of O", "method": "These results are calculated by density functional theory, in the hybrid HSE06 unless a key names another functional. The film is modelled by 6 periodic cells, with no surface, which were chosen from 8 for a low energy and a wide gap. First the learned potential PET-MAD-S 1.6 quenched them from the melt at about 70 K/ps, with springs to keep hot anions from pairing. r²SCAN then aged each by keeping whichever of over 100 local disturbances lowered it, and r²SCAN+rVV10 relaxed it to zero stress. Plain r²SCAN then relaxed its atoms once more. Each site is a random O atom of a cell. The film only relaxes about the defect, and isn't melted or annealed with it, so an impurity that was there during growth may be bonded otherwise. Our plane-wave PAW DFT code relaxed each charge at fixed volume and spin, first in r²SCAN (500 eV) from distorted starts and from the neighbouring charges' structures, and then in HSE06 (450 eV) from the best of those, at Γ. Spin–orbit coupling and zero-point motion are left out. Charged cells have Kumagai and Oba's correction, and vertical levels that of Gake et al., both in our own code, with the film's dielectric constants from perturbation theory in r²SCAN, at Γ in one to three of its cells.", "known_error": "In our tests, mostly on vacancies, H and main-group guests in oxides and nitrides, a site's thermodynamic level in HSE06 moved by 0.05 eV in VASP at the same structures (root mean square), by 0.2 in a cell four times as large, and by 0.2 with 60% more starts, which moved a mean of six sites by 0.1. Most hardly moved, and a few by 1 eV or more. Those starts moved HSE06's vertical levels by 0.4 eV, and formation energies in both HSE06 and r²SCAN by 0.2, apart from two sites in Si₃N₄. Where we compared them, HSE06's gaps of such cells lay from about 1.5 eV under measured ones (SiO₂ and AlN) to about 1 over (Nb₂O₅), so whether a level near an edge is in a real film's gap isn't settled.", "check_against_measurements": "In HSE06, eleven vertical levels in amorphous oxides were 0.9 eV from measured absorption, photoemission and detrapping energies (root mean square), which misses our bar of 0.6, though an absorption also has the attraction that these leave out. The error in a change was 1.2 eV, against 2.1 for predicting none. HSE06's thermodynamic levels in two silicate glasses failed against redox potentials in melts: under 80% of pairs were in order, and changes were worse than predicting none. A melt compensates each charge and these cells don't, and the errors follow the defect's charge, by about 1 eV for each unit.", "definitions": "A level is the Fermi level at which two relaxed charges are equal in energy, whatever barrier lies between them. A vertical level keeps the atoms of its first charge, and has no attraction between electron and hole. Each method's edges are its own highest filled and lowest empty levels of the same cell with nothing added. They can be tail states, and they and the film's own traps can lie on the miscoordinated atoms that a fast quench leaves. U is the level at which a charge gains an electron less that at which it loses one. It is given only at sites where every carrier is on or beside the defect, so its mean needn't be the difference of the mean levels. A carrier counts as spread if under about half of it lies in a sphere of 15 atoms' volume. So small a cell can't hold a shallow, hydrogen-like state. A state with no unpaired electron is spin-restricted. Each method has its own state of each charge, which is the lowest that it found, except that one with a spread carrier has to be 0.7 eV lower to count, and one with a carrier trapped elsewhere 0.5 eV. Charges that weren't tried can be lower, as the film itself can trap further carriers. A bond is any contact within 0.45 Å of the covalent radii's sum that no third atom bridges at over 80°. Formation energies have the Fermi level at the method's own valence edge, and exchange atoms with N₂ molecules and O₂ molecules. They leave out what the glass itself gained, where undoing the defect shows a gain. An atom's spin or share is that in its Voronoi cell.", "charges_tried": ["+1", "0", "−1"], "site": "3 of 6", "place_angstrom": [9.72, 6.78, 10.38], "bonds_of_the_O_that_was_there_in_r2scan": "Ta at 2.01, Ta at 2.02, Ta at 2.24 Å", "the_host_cells_atoms_by_number_of_bonds_in_r2scan": {"O": {"2": 53, "3": 22}, "Ta": {"5": 11, "6": 16, "7": 3}}, "structure_before_relaxing_made_from_the_r2scan_host": {"lattice_angstrom": [[11.624, -0.407, 0.183], [-0.397, 11.579, -0.076], [0.184, -0.077, 10.814]], "positions_angstrom": {"O1": [2.91, 5.74, 5.23], "O2": [9.47, 3.87, 9.41], "O3": [9.46, 6.57, 5.04], "O4": [4.05, 11.35, 11.11], "O5": [1.87, 8.79, 4.01], "O6": [4.8, 4.68, 3.79], "O7": [8.58, 9.22, 6.25], "O8": [9.9, 10.97, 2.96], "O9": [0.18, 5.49, 5.6], "O10": [2.19, 9.93, 1.69], "O11": [-0.23, 8.32, 6.18], "O12": [9.39, 3.57, 1.46], "O13": [-0.16, 4.14, 3.32], "O14": [2.23, 11.22, 5.72], "O15": [3.24, 1.93, 1.43], "O16": [4.48, 6.99, 6.96], "O17": [4.44, 8.81, 9.88], "O18": [5.48, 8.97, 5.09], "O19": [1.56, 3.87, 1.14], "O20": [4.92, 6.21, 9.63], "O21": [5.24, 0.93, 8.6], "O22": [9.74, 9.31, 0.92], "O23": [8.48, 1.84, 3.33], "O24": [10.16, 2.31, 7.24], "O25": [7.59, 8.34, 3.46], "O26": [4.18, 1.59, 3.75], "O27": [10.09, -0.37, 7.92], "O28": [4.41, 3.44, 9.27], "O29": [1.49, 6.33, 2.96], "O30": [11.2, 1.51, 1.53], "O31": [-0.09, 6.08, 8.19], "O32": [5.13, 4.33, 6.66], "O33": [-0.27, 8.4, 2.58], "O34": [5.94, 2.55, 2.35], "O35": [7.23, 10.84, 2.43], "O36": [6.73, 3.68, 8.77], "O37": [1.76, 13.21, -1.05], "O38": [2.32, 7.27, 9.05], "O39": [6.88, 7.98, 7.79], "O40": [6.9, 8.16, 10.64], "O41": [7.65, 4.67, 3.51], "O42": [7.25, 4.02, 0.59], "O43": [9.58, 0.05, 10.85], "O44": [4.47, 10.83, 3.06], "O45": [11.07, 4.9, 0.4], "O46": [9.02, 6.4, 2.07], "O47": [0.69, 7.58, 11.17], "O48": [9.08, 4.74, 6.98], "O49": [2.39, 8.75, 6.8], "O50": [6.99, 10.84, 4.9], "O51": [8.37, 1.56, 9.04], "O52": [4.29, 4.05, 0.85], "O53": [3.9, 2.04, 6.41], "O54": [9.53, 7.35, 7.84], "O55": [-0.35, 10.74, 5.89], "O56": [5.95, 5.96, 11.87], "O57": [0.88, 0.93, 7.91], "O58": [3.18, -1.08, 8.9], "O59": [7.08, 11.04, 7.51], "O60": [3.07, 7.34, 1.13], "O61": [5.25, 8.53, 2.11], "O62": [0.72, -0.31, 0.19], "O63": [7.61, 5.75, 9.79], "O64": [0.04, 9.92, 8.49], "O65": [0.96, 2.04, 5.49], "O66": [4.92, 9.73, 7.63], "O67": [6.52, 6.42, 5.03], "O68": [2.02, 0.41, 3.39], "O69": [6.92, -0.78, 10.13], "O70": [1.96, 4.55, 9.61], "O71": [7.03, 2.34, 6.74], "O72": [9.84, 0.5, 5.37], "O73": [8.9, 9.35, 9.11], "O74": [2.49, 3.43, 3.85], "Ta75": [10.29, 7.63, 1.27], "Ta76": [10.3, 11.22, 1.13], "Ta77": [0.98, 6.12, 9.67], "Ta78": [8.75, 0.09, 3.91], "Ta79": [5.81, 4.73, 10.26], "Ta80": [4.82, 5.68, 5.52], "Ta81": [10.14, 9.24, 7.38], "Ta82": [10.43, 6.03, 6.7], "Ta83": [1.26, 9.54, 5.57], "Ta84": [11.37, 3.35, 1.74], "Ta85": [1.44, 5.05, 4.26], "Ta86": [9.15, 4.9, 10.83], "Ta87": [5.32, 2.56, 7.62], "Ta88": [5.12, -0.74, 9.55], "Ta89": [1.64, 8.18, 2.1], "Ta90": [2.95, 3.08, 10.59], "Ta91": [7.98, 7.63, 9.27], "Ta92": [4.91, 7.6, 0.51], "Ta93": [6.03, 9.7, 3.36], "Ta94": [8.53, -0.27, 9.2], "Ta95": [7.65, 3.27, 2.39], "Ta96": [1.54, -0.26, 9.19], "Ta97": [6.67, 9.5, 6.53], "Ta98": [4.18, 3.25, 2.73], "Ta99": [2.67, 1.37, 5.02], "Ta100": [3.47, 0.06, 2.2], "Ta101": [11.16, 0.83, 6.7], "Ta102": [8.04, 6.6, 3.88], "Ta103": [8.47, 3.08, 7.84], "Ta104": [3.69, 8.22, 8.07], "N105": [9.72, 6.78, 10.38]}}, "gap_in_hse06_ev": 4.79, "gap_in_r2scan_ev": 3.71, "levels": [{"charges": "+1/0", "above_valence_edge_in_hse06_ev": 2.08, "below_conduction_edge_in_hse06_ev": 2.71, "above_valence_edge_in_r2scan_ev": 1.19}, {"charges": "0/−1", "above_valence_edge_in_hse06_ev": 1.62, "below_conduction_edge_in_hse06_ev": 3.17, "above_valence_edge_in_r2scan_ev": 0.92}, {"charges": "+1/−1", "above_valence_edge_in_hse06_ev": 1.85, "below_conduction_edge_in_hse06_ev": 2.94, "above_valence_edge_in_r2scan_ev": 1.05}], "vertical_levels": [{"from_charge": "0", "to_charge": "−1", "above_valence_edge_in_hse06_ev": 2.98, "below_conduction_edge_in_hse06_ev": 1.81}, {"from_charge": "−1", "to_charge": "0", "above_valence_edge_in_hse06_ev": 0.46, "below_conduction_edge_in_hse06_ev": 4.33}], "u_by_charge_in_hse06_ev": {"0": -0.46}, "states_in_hse06": [{"charge": "+1", "unpaired_electrons": 0, "carriers": "on or beside the defect", "lowest_of_the_charges_tried_at_fermi_levels": "below 1.85 eV", "formation_energy_in_hse06_ev": 3.06, "formation_energy_in_r2scan_ev": 3.92, "correction_included_in_hse06_ev": 0.03, "bonds_of_the_added_N": "O at 1.47, Ta at 2.00, Ta at 2.07 Å", "new_bonds_between_anions": ["O46–N105 at 1.47 Å"], "other_minima": [{"uncorrected_energy_over_this_in_hse06_ev": 0.17, "unpaired_electrons": 0}, {"uncorrected_energy_over_this_in_hse06_ev": 0.85, "unpaired_electrons": 2}], "unpaired_electrons_tried_in_either_method": [0, 2], "starts": {"HSE06": 3, "r²SCAN": 17}, "largest_force_ev_per_angstrom": 0.028, "relaxed_positions_of_atoms_that_moved_over_0.15_angstrom": {"O2": [9.53, 3.69, 9.47], "O3": [9.33, 6.51, 5.36], "O8": [9.69, 10.34, 2.72], "O10": [2.03, 10.01, 1.54], "O12": [9.22, 3.33, 1.5], "O14": [2.34, 11.08, 5.91], "O18": [5.61, 9.17, 4.93], "O19": [1.0, 2.81, 0.75], "O20": [5.17, 6.2, 9.68], "O22": [9.79, 9.21, 0.52], "O23": [8.24, 1.91, 3.51], "O24": [10.07, 2.28, 7.11], "O25": [7.97, 8.27, 3.37], "O26": [4.14, 1.96, 4.11], "O27": [10.05, -0.32, 7.69], "O28": [4.46, 3.36, 9.43], "O29": [1.28, 6.5, 3.02], "O30": [10.49, 1.12, 2.1], "O31": [-0.12, 6.06, 8.44], "O32": [4.97, 4.34, 6.78], "O33": [-0.28, 8.67, 2.52], "O34": [5.85, 2.57, 2.22], "O35": [7.26, 11.05, 2.22], "O36": [6.76, 3.87, 8.88], "O37": [2.11, 13.04, -1.24], "O38": [2.42, 7.07, 9.03], "O43": [9.72, 0.08, 10.52], "O44": [4.5, 11.04, 3.05], "O45": [11.06, 4.58, 0.53], "O46": [9.5, 6.31, 2.69], "O47": [0.94, 7.34, 11.25], "O48": [9.13, 4.81, 7.16], "O49": [2.27, 8.63, 6.8], "O50": [7.35, 10.84, 4.69], "O51": [8.21, 1.59, 9.03], "O52": [4.08, 4.07, 0.92], "O53": [3.89, 1.96, 6.69], "O54": [9.69, 7.46, 8.02], "O56": [5.87, 5.92, 11.99], "O58": [3.19, -1.23, 8.87], "O59": [7.07, 11.11, 7.28], "O60": [3.28, 7.56, 1.38], "O61": [5.57, 8.68, 2.05], "O62": [0.7, -0.05, 0.05], "O63": [8.37, 6.0, 9.76], "O65": [1.15, 2.1, 5.52], "O67": [6.38, 6.53, 5.13], "O68": [2.24, 0.35, 3.57], "O69": [6.97, -0.87, 9.96], "O70": [2.09, 4.5, 10.01], "O71": [6.99, 2.5, 6.84], "O72": [10.26, 0.6, 4.96], "O73": [8.84, 9.45, 8.94], "O74": [2.36, 3.83, 3.28], "Ta75": [9.6, 8.29, 2.19], "Ta76": [10.22, 11.04, 0.89], "Ta77": [1.09, 6.06, 9.88], "Ta78": [8.97, 0.16, 3.67], "Ta79": [5.72, 4.63, 10.43], "Ta80": [4.68, 5.67, 5.63], "Ta82": [10.54, 6.03, 6.94], "Ta84": [11.12, 2.98, 1.81], "Ta85": [1.3, 5.14, 4.18], "Ta86": [9.26, 4.79, 10.94], "Ta87": [5.34, 2.61, 7.76], "Ta90": [2.91, 2.86, 10.7], "Ta91": [7.96, 7.75, 9.13], "Ta93": [6.06, 10.0, 3.22], "Ta94": [8.46, -0.21, 9.0], "Ta95": [7.52, 3.27, 2.46], "Ta98": [4.14, 3.35, 2.85], "Ta99": [2.79, 1.23, 5.29], "Ta102": [7.99, 6.51, 4.18], "N105": [9.29, 6.5, 12.11]}}, {"charge": "0", "unpaired_electrons": 1, "carriers": "on or beside the defect", "formation_energy_in_hse06_ev": 5.14, "formation_energy_in_r2scan_ev": 5.1, "bonds_of_the_added_N": "Ta at 2.08, Ta at 2.10, Ta at 2.22 Å", "atoms_with_most_spin": [{"atom": "N105", "spin": 0.82}], "unpaired_electrons_tried_in_either_method": [1], "starts": {"HSE06": 1, "r²SCAN": 17}, "largest_force_ev_per_angstrom": 0.031, "relaxed_positions_of_atoms_that_moved_over_0.15_angstrom": {"O3": [9.5, 6.36, 5.06], "O5": [1.55, 8.88, 3.91], "O10": [1.95, 9.99, 1.6], "O22": [9.59, 9.49, 0.82], "O23": [8.48, 1.69, 3.21], "O25": [8.27, 8.13, 3.2], "O33": [-0.47, 8.24, 2.3], "O38": [2.38, 7.13, 8.86], "O41": [7.72, 4.4, 3.77], "O43": [9.58, 0.2, 10.79], "O44": [4.24, 10.76, 3.08], "O46": [8.77, 6.01, 2.05], "O47": [1.06, 7.36, 11.11], "O60": [3.28, 7.6, 1.39], "O61": [5.58, 8.48, 2.19], "O62": [0.64, -0.24, 0.07], "Ta75": [9.52, 7.9, 1.73], "Ta89": [1.56, 8.14, 1.96], "Ta93": [5.82, 9.85, 3.39], "Ta100": [3.26, 0.03, 2.15], "Ta102": [8.09, 6.33, 3.94], "N105": [9.57, 6.91, 10.68]}}, {"charge": "−1", "unpaired_electrons": 0, "lowest_of_the_charges_tried_at_fermi_levels": "above 1.85 eV", "formation_energy_in_hse06_ev": 6.76, "formation_energy_in_r2scan_ev": 6.02, "correction_included_in_hse06_ev": 0.06, "bonds_of_the_added_N": "Ta at 1.96, Ta at 1.99, Ta at 2.13 Å", "unpaired_electrons_tried_in_either_method": [0], "starts": {"HSE06": 1, "r²SCAN": 10}, "largest_force_ev_per_angstrom": 0.023}]}